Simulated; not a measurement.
{"formula": "SnGeS3", "space_group": "P2_1/c", "property": "the gap and the moments in a hybrid functional", "method": {"name": "a hybrid functional, starting from the crystal as relaxed in r²SCAN+rVV10", "program": "dft", "settings": {"hybrid": "PBE0"}, "run_in": "PBE0", "as_run": ["The DFT code calculated the crystal as relaxed in r²SCAN+rVV10, with no atom moved, in PBE0, which has 25% exact exchange at every range, with the rest of exchange and correlation from PBE."], "in_general": "Bands and any moments are made self-consistent in the hybrid from the ground state's magnetic order, with atoms held and without spin–orbit coupling. The less a crystal screens, the more exact exchange it needs. In our tests against 125 nonmagnetic solids' measured gaps, HSE06 was mostly nearer where PBE0 gave under 5 eV, which averaged 0.5 too wide. PBE0 was nearer above. Beyond 6.5 eV both fell short. The DFT code gives the levels and the moments, and our own scripts find the band edges among them."}, "notes": ["The DFT code calculated the crystal as relaxed in r²SCAN+rVV10, with no atom moved, in PBE0, which has 25% exact exchange at every range, with the rest of exchange and correlation from PBE."], "values": {"band_gap_by_PBE0_in_eV": 2.83}, "structure": {"cell": {"a": 7.312, "b": 10.14, "c": 6.849, "beta": 105.2}, "sites": [["Sn", "4e", 0.1234, 0.0802, 0.2743], ["Ge", "4e", 0.3177, 0.7093, 0.4966], ["S", "4e", 0.0529, 0.6769, 0.9196], ["S", "4e", 0.2225, 0.5054, 0.415], ["S", "4e", 0.4907, 0.2159, 0.6873]], "relaxed_in": "r²SCAN+rVV10", "starting_structure": "a measured one from the Crystallography Open Database"}, "notes_on_the_results": {"notes": ["Band gap (PBE0): 2.83 eV, indirect, from the zone-boundary point k = (0.5, 0, 0) to Γ. The least direct gap is 3.01 eV, at a point near k = (0.28, 0, 0.03). r²SCAN+rVV10's own gap is 1.64 eV, and its least direct gap is 1.85 eV. Here k is in the reciprocal axes of the conventional cell."]}, "run_times": {"this_calculation": ["PBE0 single point with band energies (20 atoms, 24 k-points, bands at 4 k-points): 36 s on 32 vCPUs (AMD EPYC)."]}}